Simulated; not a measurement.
{"formula": "Bi2Te2S", "space_group": "R-3m", "property": "point defect", "of": {"defect": "S on Bi's site"}, "method": {"name": "HSE06 supercell at one k-point, with the atoms held where r²SCAN+rVV10 left them after a search in PBEsol, and corrected for its size", "program": "VASP 6.6.1, with our DFT code for the band gap and the permittivities, our DFT code for the step to the valence-band top, and pydefect 0.10.1 for the correction", "known_error": "This sort of defect wasn't checked systematically, but donors' levels deeper than 0.1 eV were 0.3 eV from measured ones on average, and anion vacancies' 0.5 eV. Any check of this hybrid's levels against measurement, here or in the notes, used r²SCAN's step from the supercell's highest filled level to the valence-band top. None was repeated with the hybrid's own step, which is used here. That step is calculated in our DFT code, and is taken to be the same in VASP."}, "notes": ["Charges from +1 to −1 were calculated, in a supercell of 50 atoms whose images lie 11.3 Å apart. There, at one mean-value k-point, away from Γ, VASP relaxed eight defect structures with PBEsol, and then, with r²SCAN+rVV10, the best at each charge that the defect held. A relaxation stops, often at its first step in the second functional, once it is predicted to gain under 4 meV more in the first or 8 meV in the second, and that gain is counted. One that runs out of steps may have up to 50 meV left. The size correction (after Kumagai and Oba) uses a static permittivity of 16 to 84 by axis.", "The remaining notes are on the crystal's structure and ground state.", "The ground state's two gaps alone don't show whether spin–orbit coupling has inverted the bands.", "Without spin–orbit coupling, the gap in r²SCAN+rVV10 of a compound of Pb, Bi or Po can be far wider than the real one, as it is in PbTe and Bi₂Te₃.", "With spin–orbit coupling a gap in r²SCAN+rVV10 is usually too narrow, unless the bands are inverted, so it needn't be nearer the real one than the gap without."], "caution": "Some of these results are doubtful; see the notes after them.", "structure": {"cell": {"a": 4.256, "c": 30.538}, "sites": [["Bi", "6c", 0, 0, 0.3901], ["Te", "6c", 0, 0, 0.2185], ["S", "3a", 0, 0, 0]], "relaxed_in": "r²SCAN+rVV10", "starting_structure": "a measured one from the Crystallography Open Database"}, "values": {"host_band_gap_eV": 0.78, "stable_charges": [1, 0, -1], "transition_levels": [{"charges": "+1/0", "above_valence_band_eV": 0.28, "below_conduction_band_eV": 0.5}, {"charges": "0/-1", "above_valence_band_eV": 0.32, "below_conduction_band_eV": 0.46}]}, "ground_state": {"method": "r²SCAN+rVV10", "program": "our DFT code", "energy_above_hull_meV_per_atom": 0, "magnetic_order": "none"}, "notes_on_the_results": {"notes": ["VASP then ran HSE06 on three of the defect's structures and on the perfect cell, with the atoms held. Those are the states that were stable in r²SCAN or might become so, and the hybrid hasn't tested any other charge. The valence-band top is the perfect cell's highest level, moved by HSE06's own step from its k-point to the true top, and the gap of 0.8 eV is HSE06's by our DFT code. These values leave out spin–orbit coupling, which narrows the ground state's gap by 0.41 eV. The step from the perfect cell's highest filled level to the valence-band top is 0.26 eV, by two HSE06 runs in our DFT code on r²SCAN+rVV10's structures: the perfect supercell at its one k-point, and the crystal's own cell on a k-mesh. Having only one k-point shifts that level, usually downwards through the exact exchange, and counting the step from it cancels that error.", "As the Fermi level rises through the gap, the defect's charge goes from +1 to 0, then −1. (+1/0) lies 0.28 eV above the valence-band top and 0.50 eV below the conduction-band bottom. (0/−1) lies 0.32 eV above the valence-band top and 0.46 eV below the conduction-band bottom.", "Counting from the valence-band top, the study from r²SCAN+rVV10's energies, in the same gap, has (+1/0) at 0.23 eV; (0/−1) at 0.41 eV. Not all of that study's levels are settled.", "At a charge of +1, it has 3 Te at 2.51 to 2.58 Å, where Bi had 3 S at 3.01 Å and 3 Te at 3.03 Å, and lies 0.7 Å off the site. At a charge of 0, with one unpaired electron and 74% of the atoms' spin on one Te and one S, it has 3 Te at 2.46 to 3.08 Å, where Bi had 3 S at 3.01 Å and 3 Te at 3.03 Å, and lies 0.7 Å off the site. At a charge of −1, it has 2 Te at 2.44 Å, where Bi had 3 S at 3.01 Å and 3 Te at 3.03 Å, and lies 0.7 Å off the site.", "Not every starting structure settled in the search for a distortion that traps an electron at a charge of +1, so a lower state at a charge of 0 may have been missed.", "Places off the site weren't searched at a charge of +1, and so small an ion may lie lower at one. Only the nearest neighbours are listed, so longer bonds may be left out.", "The charge 0 is stable by only 0.02 eV, which is within this method's error, so it may not be stable at all.", "The remaining notes are on the crystal's structure and ground state.", "Learned potentials relaxed some other structures of this formula and put them higher, and DFT didn't calculate them, so one may still be lower."]}, "run_times": {"this_property": ["Our DFT code, r²SCAN single point, 2 runs (5 atoms): 3 s (64 k-points) and 5 s (338 k-points) on 4 vCPUs (AMD EPYC).", "Our DFT code, r²SCAN single point with band energies, 3 runs (5 atoms): from 3 s (169 k-points, bands at 3 k-points) to 6 s (169 k-points, bands at 88 k-points) on 4 vCPUs, summing to 14 s.", "Our DFT code, HSE06 single point with band energies (5 atoms, 100 k-points, bands at 3 k-points): 28 s on 16 vCPUs (AMD EPYC).", "Our DFT code, r²SCAN DFPT Γ-point phonons, permittivity and Born charges with their ground state (5 atoms, 338 k-points, further k-points of its own for the field's response): 2.3 min on 4 vCPUs (Intel Xeon 6975P-C).", "pydefect, finite-size charge corrections, 9 runs: 2 to 3 s each on 4 vCPUs, summing to 20 s.", "Our DFT code, HSE06 single point of the perfect supercell for the step to the valence-band top (50 atoms, 1 k-point): 14 s on 16 vCPUs (Intel Xeon).", "Our DFT code, HSE06 single point with band edges for the step to the valence-band top (5 atoms, 147 k-points): 9 s on 16 vCPUs (Intel Xeon).", "Its runs, timed or not, include those on the perfect crystal, and the semilocal search for the defect's structures."]}}